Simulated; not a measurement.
{"material": "amorphous SiO₂/largely crystalline HfO₂ with an oxide layer of 50% Nd and 50% W", "family": "dipole layers between amorphous silica and largely crystalline hafnia", "design": {"dopant": "W", "codopant": "Nd", "share": 50}, "added_cations_1e14_per_cm2": {"Nd": 3.63, "W": 3.63}, "method": "Learned potentials made this structure. NEP89 quenched the two films, and PET-MAD relaxed them, and then, with every mass set to 25 u, melted the middle of the stack at 5000 K, held it at 3200 K for 4.5 ps, cooled it to 1400 K in 9 ps and then to 100 K, and relaxed it. r²SCAN in our DFT code at 500 eV (PAW, Γ point, dipole correction) then relaxed it for up to 12 steps, towards 0.12 eV/Å. Atoms tagged 0 stayed where the potentials put them, and those tagged 2 moved as one body. The undoped stacks' and crystalline oxides' values were calculated beforehand in our DFT code, with the same PAW files. A threshold shift is the vacuum step of a blank, which is the same stack with a layer of HfO₂, less this stack's. The learned potential is poor for open 4f shells, so it melted La in place of Nd, and only the DFT relaxation tells the two apart. There Nd is trivalent, with its 4f electrons held in the core, so their levels are left out of the gap.", "check_against_measurements": "This method missed its check: for six elements, differences between mean shifts were 0.32 V off, where 0.25 was allowed and predicting no change gives 0.44. That supports a large change's direction, and not its size. The other quantities are unchecked. No measured shift was compared for Nd. No measured shift was compared for W.", "limits": "There is no silicon channel, gate metal or fixed charge, and the layer was put at the interface by hand. The potentials have no explicit long-range electrostatics. PET-MAD's energies favour large dipoles more than r²SCAN's do, so it probably exaggerates differences between layers. The slab's free faces can set its gap. The melt's height is fixed by an assumed volume for each oxide, which the added thickness mostly repeats.", "note": "This is one small glass. Its step scatters from glass to glass by 0.6 to 1.2 V, depending on the layer, so only the mean of many is a prediction. A state's shares are as our DFT code divides it among the atoms, and another division would give other shares.", "caution": "Some of these results are doubtful; see the notes after them.", "zero_of_the_shifts": "The blank only adds HfO₂ to HfO₂, which should shift nothing, yet its vacuum step lies 0.26 ± 0.05 V from that of the stack with no layer, for an unknown cause. So the zero of these shifts is unsure by about that much, and those from the blank were mostly more negative than the measured ones.", "threshold_shift_of_all_cells_V": {"mean": -0.322, "standard_error": 0.081, "cells": 128, "mean_from_the_stack_with_no_layer": -0.058}, "r2SCAN": {"vacuum_step_hafnia_less_silica_eV": -0.953, "slab_gap_eV": 3.043, "highest_filled_state_shares": {"O": 0.93, "Si": 0.0, "Hf": 0.05, "Nd": 0.02, "W": 0.01}, "lowest_empty_state_shares": {"O": 0.39, "Si": 0.01, "Hf": 0.03, "Nd": 0.03, "W": 0.54}, "threshold_shift_V": -0.974, "largest_force_left_eV_per_angstrom": 0.1, "dopants": {"Nd": {"effective_coordination_number": 5.61, "oxygen_bond_angstrom": 2.391, "share_of_its_oxygens_on_Si": 0.17, "share_of_its_oxygens_on_Hf": 0.38}, "W": {"effective_coordination_number": 4.1, "oxygen_bond_angstrom": 1.802, "share_of_its_oxygens_on_Si": 0.12, "share_of_its_oxygens_on_Hf": 0.24}}, "Si_O_Si_bridges": 46, "oxygens_on_one_Si": 4, "O_O_bonds": 0}, "structure_from_the_learned_potentials": {"cell_angstrom": [10.5, 10.5, 30.0], "elements": "O O O O Si O O Si Si Si O O Si O O O O Si Si O O O O O Si Si O Si O O O O O Si Si Si O Si Si Si Si O O O O O O Si O O O O O O O O O O Si Si Si O O Si O O Si O O O Si O O O O O Hf O O Hf O O O O Hf O O O O O O O Hf O Hf O Hf O O Hf O O Hf Hf Hf Hf O Hf Hf O O Hf O O Hf O O O O O O Hf Hf O Hf O O O O O Hf Hf Hf O O Hf O Hf O O Hf O O O Nd O O W W W O O Nd O O O O Nd O O Nd O O O O O W O O O", "tags": "10110100000110001001000101100101011111111000110110010101111011101001000121111222212212211111221112221112111221121212212121112112121222221221122211111111111111111111111111", "positions_angstrom": [[2.649, 7.035, 9.94], [8.428, 9.501, 7.351], [1.233, 2.504, 9.563], [9.281, 4.991, 12.383], [6.46, 1.243, 5.875], [7.288, 6.578, 11.586], [7.334, 5.438, 5.592], [0.918, 10.482, 6.389], [5.293, 10.36, 8.12], [8.407, 6.592, 6.05], [3.147, 2.494, 5.958], [7.01, 5.156, 13.788], [6.648, 7.921, 10.913], [2.041, 4.934, 5.928], [6.105, 4.55, 7.842], [6.341, 0.931, 7.467], [5.202, 10.424, 9.719], [0.314, 2.493, 8.202], [7.405, 8.448, 8.047], [1.805, 9.904, 10.083], [0.814, 1.424, 7.112], [8.409, 8.034, 5.22], [5.873, 8.886, 7.658], [4.545, 5.136, 10.083], [0.693, 5.272, 6.796], [5.232, 10.368, 11.348], [5.584, 1.402, 11.881], [3.574, 0.929, 6.003], [9.287, 2.164, 8.595], [5.398, 2.813, 9.67], [3.861, 0.274, 7.479], [3.782, 9.923, 11.883], [2.281, 0.068, 5.491], [0.539, 9.447, 9.19], [2.863, 6.144, 13.558], [0.366, 5.043, 12.08], [10.121, 1.866, 15.942], [1.125, 6.677, 9.542], [9.072, 1.264, 9.93], [7.652, 5.142, 12.309], [2.163, 10.094, 11.682], [7.872, 6.982, 7.542], [10.147, 10.115, 5.441], [5.003, 0.852, 5.205], [6.368, 9.264, 11.818], [0.153, 7.948, 9.63], [0.218, 3.897, 7.461], [6.405, 2.423, 10.883], [1.908, 1.211, 11.879], [9.927, 5.966, 6.025], [1.153, 6.205, 8.024], [5.163, 7.576, 10.37], [7.592, 0.254, 5.215], [1.348, 9.178, 12.693], [3.555, 4.084, 7.969], [7.531, 1.404, 10.31], [3.719, 6.364, 12.233], [6.998, 3.794, 11.568], [0.938, 2.267, 11.169], [6.264, 4.364, 6.21], [3.992, 6.531, 10.643], [9.734, 10.334, 9.582], [0.549, 5.599, 10.583], [4.898, 4.13, 8.882], [9.874, 1.834, 11.226], [6.743, 2.852, 5.76], [3.355, 4.049, 6.343], [1.074, 3.596, 12.079], [0.94, 9.397, 7.593], [4.732, 4.597, 5.655], [8.635, 9.6, 5.742], [7.544, 8.399, 9.657], [4.508, 9.537, 22.98], [8.296, 9.587, 18.992], [0.609, 0.784, 20.976], [5.691, 6.084, 19.142], [9.505, 4.161, 19.262], [7.276, 0.79, 24.739], [1.979, 9.535, 22.773], [0.736, 2.537, 24.362], [7.276, 7.793, 24.751], [4.514, 4.778, 16.952], [7.276, 4.286, 24.746], [4.833, 4.291, 24.788], [4.394, 0.782, 19.43], [4.833, 7.785, 24.79], [4.512, 2.539, 22.974], [8.334, 7.847, 21.133], [8.372, 0.724, 21.149], [8.348, 4.272, 21.117], [3.156, 4.218, 21.097], [8.709, 6.068, 19.239], [5.981, 2.538, 24.368], [9.755, 9.536, 22.982], [4.503, 4.347, 19.43], [0.076, 7.982, 16.982], [6.928, 2.549, 20.674], [4.834, 0.789, 24.79], [7.228, 6.046, 22.79], [5.98, 9.537, 24.371], [0.627, 4.385, 20.488], [3.055, 7.756, 21.152], [9.616, 0.771, 19.565], [0.731, 6.038, 24.364], [1.761, 2.521, 20.6], [1.624, 9.446, 20.581], [8.318, 2.474, 19.19], [3.393, 7.787, 23.259], [5.976, 6.038, 24.371], [4.274, 0.483, 17.3], [0.635, 7.54, 20.164], [8.64, 7.789, 23.273], [3.154, 0.947, 21.046], [7.226, 9.539, 22.786], [7.158, 6.102, 20.648], [4.51, 6.039, 22.971], [10.089, 4.291, 24.793], [5.614, 9.439, 19.01], [2.03, 7.79, 24.737], [5.874, 0.724, 20.821], [9.756, 6.041, 22.978], [1.816, 6.013, 20.716], [7.036, 9.453, 20.661], [3.126, 9.516, 19.313], [3.396, 4.288, 23.256], [2.979, 2.67, 18.95], [0.358, 2.331, 18.989], [1.983, 2.54, 22.773], [5.812, 7.803, 20.946], [2.03, 4.284, 24.73], [4.371, 7.744, 19.514], [3.398, 0.788, 23.257], [8.644, 4.289, 23.271], [10.09, 0.789, 24.791], [9.759, 2.541, 22.979], [0.735, 9.535, 24.363], [0.297, 9.726, 19.046], [8.647, 0.788, 23.268], [2.03, 0.785, 24.727], [5.502, 2.552, 19.116], [9.646, 7.965, 18.642], [1.98, 6.044, 22.778], [10.087, 7.786, 24.795], [7.232, 2.543, 22.784], [5.771, 3.614, 15.0], [9.055, 6.803, 14.639], [4.915, 10.076, 14.84], [8.614, 1.124, 15.346], [3.574, 6.197, 16.278], [7.654, 6.376, 15.652], [5.871, 4.318, 20.901], [3.692, 5.086, 14.52], [0.45, 8.438, 14.77], [6.066, 7.153, 15.312], [7.501, 0.747, 16.684], [2.852, 7.304, 14.727], [7.642, 2.2, 14.311], [1.357, 3.204, 16.982], [2.014, 10.315, 15.527], [2.004, 5.716, 16.782], [6.279, 9.175, 16.796], [9.006, 10.055, 14.619], [3.137, 6.003, 19.232], [1.27, 5.879, 13.201], [7.959, 7.482, 17.083], [7.404, 4.729, 16.318], [3.636, 0.503, 15.622], [3.628, 2.237, 15.178], [4.158, 7.621, 17.262], [10.249, 4.465, 17.49]]}, "structure_after_r2SCAN": {"cell_angstrom": [10.5, 10.5, 30.0], "elements": "O O O O Si O O Si Si Si O O Si O O O O Si Si O O O O O Si Si O Si O O O O O Si Si Si O Si Si Si Si O O O O O O Si O O O O O O O O O O Si Si Si O O Si O O Si O O O Si O O O O O Hf O O Hf O O O O Hf O O O O O O O Hf O Hf O Hf O O Hf O O Hf Hf Hf Hf O Hf Hf O O Hf O O Hf O O O O O O Hf Hf O Hf O O O O O Hf Hf Hf O O Hf O Hf O O Hf O O O Nd O O W W W O O Nd O O O O Nd O O Nd O O O O O W O O O", "tags": "10110100000110001001000101100101011111111000110110010101111011101001000121111222212212211111221112221112111221121212212121112112121222221221122211111111111111111111111111", "positions_angstrom": [[2.654, 7.071, 9.86], [8.428, 9.501, 7.351], [1.218, 2.496, 9.572], [9.238, 4.983, 12.293], [6.46, 1.243, 5.875], [7.267, 6.576, 11.501], [7.334, 5.438, 5.592], [0.918, 10.482, 6.389], [5.293, 10.36, 8.12], [8.407, 6.592, 6.05], [3.147, 2.494, 5.958], [6.916, 5.141, 13.65], [6.639, 7.938, 10.872], [2.041, 4.934, 5.928], [6.105, 4.55, 7.842], [6.341, 0.931, 7.467], [5.195, 10.422, 9.713], [0.314, 2.493, 8.202], [7.405, 8.448, 8.047], [1.829, 9.928, 10.031], [0.814, 1.424, 7.112], [8.409, 8.034, 5.22], [5.873, 8.886, 7.658], [4.541, 5.148, 10.076], [0.693, 5.272, 6.796], [5.219, 10.366, 11.338], [5.575, 1.401, 11.851], [3.574, 0.929, 6.003], [9.287, 2.164, 8.595], [5.359, 2.789, 9.641], [3.861, 0.274, 7.479], [3.766, 9.938, 11.869], [2.281, 0.068, 5.491], [0.543, 9.452, 9.184], [2.791, 6.215, 13.422], [0.321, 5.032, 12.004], [9.916, 1.903, 15.721], [1.124, 6.691, 9.525], [9.06, 1.253, 9.917], [7.613, 5.133, 12.2], [2.15, 10.077, 11.636], [7.872, 6.982, 7.542], [10.147, 10.115, 5.441], [5.003, 0.852, 5.205], [6.343, 9.253, 11.809], [0.153, 7.957, 9.638], [0.218, 3.897, 7.461], [6.394, 2.395, 10.829], [1.855, 1.181, 11.892], [9.927, 5.966, 6.025], [1.153, 6.205, 8.024], [5.175, 7.606, 10.264], [7.592, 0.254, 5.215], [1.344, 9.091, 12.571], [3.555, 4.084, 7.969], [7.51, 1.368, 10.264], [3.691, 6.491, 12.146], [7.001, 3.786, 11.447], [0.906, 2.249, 11.173], [6.264, 4.364, 6.21], [3.997, 6.578, 10.562], [9.743, 10.335, 9.576], [0.552, 5.565, 10.511], [4.898, 4.13, 8.882], [9.837, 1.832, 11.222], [6.743, 2.852, 5.76], [3.355, 4.049, 6.343], [1.032, 3.587, 12.075], [0.94, 9.397, 7.593], [4.732, 4.597, 5.655], [8.635, 9.6, 5.742], [7.567, 8.438, 9.65], [4.129, 9.474, 22.727], [7.975, 9.52, 18.774], [0.24, 0.747, 20.727], [5.361, 6.016, 18.928], [9.158, 4.124, 19.009], [6.898, 0.728, 24.487], [1.6, 9.473, 22.521], [0.358, 2.475, 24.109], [6.898, 7.731, 24.498], [4.378, 4.693, 16.733], [6.898, 4.224, 24.493], [4.454, 4.229, 24.535], [4.078, 0.687, 19.2], [4.454, 7.723, 24.538], [4.133, 2.477, 22.722], [7.988, 7.784, 20.902], [8.012, 0.682, 20.891], [7.994, 4.199, 20.864], [2.8, 4.16, 20.852], [8.373, 6.022, 19.019], [5.603, 2.475, 24.116], [9.376, 9.474, 22.73], [4.166, 4.278, 19.209], [-0.147, 7.972, 16.757], [6.587, 2.48, 20.419], [4.456, 0.727, 24.538], [6.849, 5.984, 22.538], [5.601, 9.474, 24.119], [0.277, 4.337, 20.248], [2.7, 7.701, 20.898], [9.263, 0.72, 19.308], [0.353, 5.975, 24.112], [1.401, 2.476, 20.346], [1.299, 9.416, 20.321], [7.962, 2.423, 18.912], [3.015, 7.725, 23.007], [5.597, 5.976, 24.119], [4.079, 0.464, 17.055], [0.309, 7.491, 19.904], [8.262, 7.727, 23.02], [2.779, 0.876, 20.769], [6.848, 9.476, 22.534], [6.82, 6.036, 20.404], [4.132, 5.977, 22.719], [9.71, 4.229, 24.54], [5.292, 9.369, 18.791], [1.651, 7.728, 24.485], [5.515, 0.652, 20.597], [9.378, 5.979, 22.726], [1.473, 5.96, 20.457], [6.707, 9.384, 20.422], [2.799, 9.454, 19.044], [3.018, 4.226, 23.004], [2.613, 2.681, 18.676], [0.01, 2.287, 18.735], [1.604, 2.478, 22.521], [5.468, 7.743, 20.72], [1.651, 4.222, 24.478], [4.047, 7.677, 19.29], [3.02, 0.725, 23.004], [8.266, 4.227, 23.019], [9.711, 0.727, 24.538], [9.38, 2.479, 22.726], [0.356, 9.473, 24.111], [-0.022, 9.696, 18.799], [8.268, 0.726, 23.016], [1.651, 0.723, 24.475], [5.151, 2.476, 18.883], [9.369, 7.927, 18.379], [1.602, 5.982, 22.525], [9.709, 7.723, 24.542], [6.853, 2.481, 22.532], [5.634, 3.648, 14.855], [8.899, 6.876, 14.474], [4.795, 9.898, 14.689], [8.504, 1.044, 15.061], [3.399, 6.104, 16.111], [7.482, 6.374, 15.44], [5.522, 4.239, 20.671], [3.627, 5.112, 14.329], [0.327, 8.413, 14.574], [5.884, 7.134, 15.108], [7.507, 0.397, 16.386], [2.706, 7.311, 14.632], [7.382, 2.138, 14.193], [1.049, 3.179, 16.839], [1.874, 10.338, 15.245], [1.824, 5.53, 16.509], [6.017, 9.077, 16.637], [9.121, 10.137, 14.175], [2.804, 5.936, 18.969], [1.203, 5.924, 13.08], [7.728, 7.485, 16.886], [7.253, 4.74, 16.156], [3.532, 0.443, 15.35], [3.703, 2.15, 14.832], [3.949, 7.557, 17.075], [9.99, 4.534, 17.312]]}, "notes_on_the_results": {"known_limit": "Where our DFT code holds a lanthanide's 4f shell in the core, it uses pslibrary's PAW files with an added f projector. That projector was set by agreement with VASP, so a repeat in VASP isn't wholly independent. "}, "run_times": ["melt and quench of 2 cells with the learned potential PET-MAD, 64 runs (170 atoms): 2,180 to 5,684 s each on 4 vCPUs (AMD EPYC, Intel Xeon).", "r²SCAN relaxation in our DFT code, 128 runs (170 atoms): 143 to 1,262 s each on 16 vCPUs (AMD EPYC, Intel Xeon).", "HSE06 single point in our DFT code, 4 runs (170 atoms): 430 to 771 s each on 16 vCPUs (AMD EPYC, Intel Xeon)."]}